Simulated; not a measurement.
{"formula": "PaVO4", "space_group": "Cmmm", "property": "magnetic ground state among collinear orders", "method": {"name": "r²SCAN", "program": "dft", "known_error": "On insulators without a U in our tests, it told rightly whether a magnet has a net moment or is an antiferromagnet in 124 of 135, missed measured ordered moments by 0.4 μB on average, and gave an order to 9 of 22 that really have none. Its competing phases and elements may have used any of our builds. Put on one zero, their energies agreed within 0.13 meV per atom in nine of ten, but about one magnetic run in fifty ended in another state."}, "notes": ["The moments are spins alone, and a site's is that within a sphere whose radius is about 0.4 of its atom's shortest bond.", "The values with spin–orbit coupling rest on a further run, with no atom moved and the spins started along c. All the others leave it out.", "Few compounds of Pa have been made, so a missing competing phase is likelier than usual."], "caution": "Some of these results are doubtful; see the notes after them.", "values": {"magnetic_order": "ferromagnetic", "kind_of_order_is_decided_in_this_method": true, "net_moment_μB_per_formula_unit": 2.0, "magnetisation_T": 0.3, "site_moments_μB": {"Pa": 0.05, "V": 1.49}, "with_spin_orbit": {"sizes_of_spin_moments_μB": {"V": 1.49}, "net_spin_moment_μB_per_formula_unit": 2.0}, "without_it_on_the_same_k_points": {"sizes_of_spin_moments_μB": {"V": 1.49}, "net_spin_moment_μB_per_formula_unit": 2.0}, "list_of_orders": [{"order": "parallel spins", "energy_meV_per_magnetic_atom": 0}, {"order": "spins opposed in none of the V–V pairs at 3.49 Å, half at 4.70 Å and none at 6.59 Å", "energy_meV_per_magnetic_atom": 2.7}, {"order": "spins opposed in none of the V–V pairs at 3.49 Å, half at 4.70 Å and all at 6.59 Å", "energy_meV_per_magnetic_atom": 2.7}, {"order": "spins opposed in none of the V–V pairs at 3.49 Å, all at 4.70 Å and none at 6.59 Å", "energy_meV_per_magnetic_atom": 4.8}, {"order": "spins opposed in all of the V–V pairs at 3.49 Å, none at 4.70 Å and none at 6.59 Å", "energy_meV_per_magnetic_atom": 13.7}]}, "structure": {"cell": {"a": 6.592, "b": 6.694, "c": 3.492}, "sites": [["Pa", "2a", 0, 0, 0], ["V", "2c", 0.5, 0, 0.5], ["O", "4h", 0.2055, 0, 0.5], ["O", "4i", 0, 0.3146, 0]], "relaxed_in": "r²SCAN", "starting_structure": "a calculated one from the Alexandria database"}, "ground_state": {"method": "r²SCAN", "program": "dft", "energy_above_hull_meV_per_atom": 130}, "notes_on_the_results": {"notes": ["By their coarse meshes of k-points, the list's energies can be several meV off.", "The crystal lies 130 meV per atom above another structure of this formula, one from our own calculations in space group P2/c.", "This is the lowest state found from 11 collinear starts. The list's distances and energies, per V, are from rougher runs with fewer k-points, on the structure relaxed from parallel spins. With the full k-points, and relaxed only where that promised a gain, the best other state of short period (spins opposed in none of the pairs at 3.49 Å, half at 4.70 Å and all at 6.59 Å) lies 3.0 meV per V higher. An order that turns over less often, as with two layers up and two down, or unevenly, as with one spin in four, lies closer to parallel spins, at +2.7 meV per V with the full k-points, but isn't counted as the best other state. The list leaves out further states, from +7.7 up.", "Without a U, the gap in r²SCAN of a compound with moments on an open d shell can be several times too narrow."]}}